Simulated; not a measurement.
{"formula": "KLiCdO2", "space_group": "C2/m", "property": "orbital make-up of the electronic states", "method": {"name": "r²SCAN, with Löwdin's projections of the states", "program": "our DFT code", "known_error": "In our tests on 61 crystals, our DFT code and VASP agreed within 0.05 eV on a centre and 1 point on a share nine times in ten, but another choice of orbitals often changes a share by 10 to 60% of itself, and typically moves a centre by 0.1 eV, or by 0.3 for an early metal's d and 0.7 for a metal's p."}, "notes": ["Our DFT code projects the states on free atoms' orbitals, made orthogonal by Löwdin's method, and our own script averages over energy, so counts and shares are approximate.", "A shell's centre is the mean energy of the middle 80% of its filled states, over all its element's atoms, and its marks are the means around their 10% and 90% points. Its count includes its share of the bonds, so a formally empty shell has one too.", "What a shell has below the lowest energy that is counted, as in the 2s bands of N, O and F, is left out, so its count can be short.", "In our tests against measurement (in arXiv:1505.05245 and arXiv:2007.11150), r²SCAN put the d states of Zn and Cd 1.6 to 3.2 eV too high.", "Energies are from the valence-band top, and states are counted down to −12 eV, or −17 for K 3p and Cd 4d. A shell may have gaps between its marks, so its centre is a mean and needn't be a level. Weight in a distant band can pull a mark far out, and the centre too.", "The shares of the highest filled and the lowest empty state are means over any states that are degenerate with them. Those within 0.3 eV can differ, since a flatter band nearby can outweigh that state.", "The remaining notes are on the crystal's structure and ground state.", "The gap of an oxide of Zn, Cd, In or tetravalent Sn in r²SCAN is often half the real one."], "caution": "Some of these results are doubtful; see the notes after them.", "structure": {"cell": {"a": 11.584, "b": 3.469, "c": 8.605, "beta": 122.26}, "sites": [["K", "4i", 0.1502, 0, 0.1401], ["Li", "4i", 0.3391, 0, 0.5565], ["Cd", "4i", 0.0585, 0, 0.6978], ["O", "4i", 0.1711, 0, 0.5615], ["O", "4i", 0.4731, 0, 0.1788]], "relaxed_in": "r²SCAN", "starting_structure": "a calculated one, made by putting other elements into a structure from the Materials Project or the Crystallography Open Database and relaxing it with the learned potential PET-OMat"}, "values": {"filled_shells": {"K 3p": {"electrons_per_atom": 6.0, "centre_eV": -12.85, "lower_mark_eV": -13.2, "upper_mark_eV": -12.5}, "Cd 4d": {"electrons_per_atom": 10.0, "centre_eV": -6.87, "lower_mark_eV": -7.2, "upper_mark_eV": -5.8}, "O 2p": {"electrons_per_atom": 5.3, "centre_eV": -1.37, "lower_mark_eV": -3.5, "upper_mark_eV": -0.4}}, "shares_within_0.3_eV_of_the_valence_band_top_percent": {"O 2p": 90, "Cd 4d": 8, "the rest": 3}, "shares_within_0.3_eV_of_the_conduction_band_bottom_percent": {"O 2p": 21, "Cd 4d": 1, "the rest": 79}, "shares_of_the_highest_filled_state_percent": {"O 2p": 90, "Cd 4d": 8, "the rest": 2}, "shares_of_the_lowest_empty_state_percent": {"O 2p": 16, "Cd 4d": 1, "the rest": 83}}, "ground_state": {"method": "r²SCAN", "program": "our DFT code", "energy_above_hull_meV_per_atom": 7, "magnetic_order": "none"}, "notes_on_the_results": {"notes": ["The highest energy at which K 3p holds most of the states is −12.49 eV, and the next band begins 5.10 eV above that.", "The rest of the states lies in shells that aren't named, such as most elements' outer s, or in no orbital, as between the atoms. At the conduction-band bottom it is so large that the named shells are a poor description. Most metals' empty p shells aren't projected on, so their neighbours' counts and shares take in part of that weight.", "The remaining notes are on the crystal's structure and ground state.", "The crystal lies 7 meV per atom above another structure of this formula, one from Alexandria in space group C2/m too but with its atoms arranged differently."]}, "run_times": {"this_property": ["Our DFT code, r²SCAN single point with density of states (10 atoms, 8×8×8 k-mesh, 17×17×17 k-mesh for the density of states): 79 s on 16 vCPUs (Intel Xeon)."]}}